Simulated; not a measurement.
{"formula": "BiCoSbO6", "space_group": "P4_2nm", "property": "electric field gradients and quadrupole couplings", "method": {"name": "r²SCAN+U (U = 2.3 eV on Co)", "program": "dft", "known_error": "In our tests on 74 crystals, none a known magnet or with a U, 83 quadrupole couplings lay typically 10% from the measured ones, but small ones can be far off, and in four salts with nearly degenerate d orbitals Fe's Mössbauer splittings were mostly 1.6 to 3 times too large."}, "notes": ["The gradients are for atoms at rest. Vzz is the tensor's principal value of largest size. A coupling is the size of eQVzz/h, for the isotope's tabulated quadrupole moment Q (Stone, IAEA, INDC(NDS)-0833, 2021, and for Bi arXiv:2503.19488). A site's number counts its element's sites in the structure's order. The gradients are calculated with harder PAW data than usual, which can change the gradients at elements other than Bi by about a tenth.", "Spin–orbit coupling is left out, which can move the gradients at and beside Bi and Sb. In our tests it moved some heavy elements' by next to nothing, and Bi's in Bi₂Se₃ by over half.", "The gradients are those of the magnetic state, whose order, uneven filling of the orbitals or slight distortion can give a site a gradient or an asymmetry that the structure's symmetry forbids. Where it makes a site's atoms differ, the largest is given. An NQR line leaves out the hyperfine field of that order, which would split it.", "The remaining notes are on the crystal's structure and ground state.", "r²SCAN+U can choose the wrong magnetic order, or give one to a crystal that really has none."], "caution": "Some of these results are doubtful; see the notes after them.", "values": {"sites": {"Bi": {"Vzz_1e21_V_per_m2": 11.7, "asymmetry": 0.88, "Vzz_axis": "at right angles to c", "isotope": "209Bi", "quadrupole_coupling_size_MHz": 119, "highest_NQR_line_MHz": 18.6}, "Co": {"Vzz_1e21_V_per_m2": -11.6, "asymmetry": 0.06, "isotope": "59Co", "quadrupole_coupling_size_MHz": 118, "highest_NQR_line_MHz": 25.2}, "Sb": {"Vzz_1e21_V_per_m2": -5.6, "asymmetry": 0.52, "isotope": "121Sb", "quadrupole_coupling_size_MHz": 73.5, "highest_NQR_line_MHz": 21.1}, "O1": {"Vzz_1e21_V_per_m2": -11.5, "asymmetry": 0.87, "isotope": "17O", "quadrupole_coupling_size_MHz": 7.11, "highest_NQR_line_MHz": 1.92}, "O2": {"Vzz_1e21_V_per_m2": -11.9, "asymmetry": 0.59, "isotope": "17O", "quadrupole_coupling_size_MHz": 7.37, "highest_NQR_line_MHz": 2.09}, "O3": {"Vzz_1e21_V_per_m2": -12.2, "asymmetry": 0.86, "isotope": "17O", "quadrupole_coupling_size_MHz": 7.55, "highest_NQR_line_MHz": 2.04}}}, "structure": {"cell": {"a": 4.753, "c": 9.578}, "sites": [["Bi", "2a", 0, 0, 0], ["Co", "2a", 0, 0, 0.3316], ["Sb", "2a", 0, 0, 0.6655], ["O", "4c", 0.1871, 0.1871, 0.5051], ["O", "4c", 0.1942, 0.1942, 0.8245], ["O", "4c", 0.2027, 0.2027, 0.1675]], "relaxed_in": "r²SCAN+U (U = 2.3 eV on Co)", "starting_structure": "a calculated one from the Alexandria database"}, "ground_state": {"method": "r²SCAN+U", "program": "dft", "energy_above_hull_meV_per_atom": 55, "magnetic_order": "antiferromagnetic"}, "notes_on_the_results": {"notes": ["By Löwdin's projections, Bi's p orbital along the axis of Vzz holds 0.54 electrons, and the two across it 0.55 each on average. These counts move charge from anions to cations, so they compare only between sites with like neighbours, and to about 0.03 electron. In our tests an imbalance of under 0.2 electron followed the gradient poorly.", "At Co, Sb, O1, O2 and O3, a coarser mesh of k-points may change the gradient by up to a quarter, or by 0.04 × 10²¹ V/m² where it is small.", "Where the asymmetry is near 1, Vzz's sign and axis say little.", "The remaining notes are on the crystal's structure and ground state.", "The electrons with a U may settle in several states, and this is the lowest that a search found in this cell.", "The crystal comes out as a metal with its U, which suits insulators: a U favours moments, and an order of charges or orbitals that would open a gap can be missed."]}, "run_times": {"this_property": ["r²SCAN+U single point with electric field gradients (36 atoms, 224 k-points, spin-polarised, 800 eV cutoff): 2.6 min on 32 vCPUs (AMD EPYC).", "r²SCAN+U single point with electric field gradients (36 atoms, 108 k-points, spin-polarised, 800 eV cutoff): 3.2 min on 16 vCPUs (AMD EPYC).", "r²SCAN+U single point (36 atoms, 216 k-points, spin-polarised): 2.9 min on 16 vCPUs (AMD EPYC).", "Together these used 3.0 vCPU-hours."]}}